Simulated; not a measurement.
{"formula": "CdBeSe2", "space_group": "Pna2_1", "property": "point defect", "of": {"defect": "Li on Be's site"}, "method": {"name": "HSE06 supercell at one k-point, with the atoms held where r²SCAN left them after a search in PBEsol, and corrected for its size", "program": "VASP 6.6.1, with our DFT code for the band gap and the permittivities, and pydefect 0.10.1 for the correction", "known_error": "Only two deep acceptors' levels were checked, which were 0.06 and 0.13 eV deeper than measured; it binds localised holes less deeply than our study in r²SCAN, by up to 2 eV in the widest gaps."}, "notes": ["Charges from +1 to −1 were calculated, in a supercell of 64 atoms whose images lie 12.4 Å apart. There, at one mean-value k-point, away from Γ, VASP relaxed nine defect structures with PBEsol, and then, with r²SCAN, the best at each charge that the defect held. A relaxation stops, often at its first step in the second functional, once it is predicted to gain under 4 meV more in the first or 8 meV in the second, and that gain is counted. One that runs out of steps may have up to 50 meV left. The size correction (after Kumagai and Oba) uses a static permittivity of 9.0 to 9.7 by axis.", "Only the nearest neighbours are listed, so longer bonds may be left out.", "The remaining notes are on the crystal's structure and ground state.", "The gap in r²SCAN is typically 20 to 30% too narrow, by our tests."], "caution": "Some of these results are doubtful; see the notes after them.", "values": {"host_band_gap_eV": 2.81, "stable_charges": [0, -1], "further_charges_may_be_stable": true, "transition_levels": [{"charges": "0/-1", "above_valence_band_eV": null, "below_conduction_band_eV": null}]}, "structure": {"cell": {"a": 6.785, "b": 8.032, "c": 6.525}, "sites": [["Cd", "4a", 0.0887, 0.1227, 0], ["Be", "4a", 0.0719, 0.6258, 0.0014], ["Se", "4a", 0.0534, 0.5982, 0.6575], ["Se", "4a", 0.109, 0.1518, 0.5961]], "relaxed_in": "r²SCAN", "starting_structure": "a calculated one from the Alexandria database"}, "ground_state": {"method": "r²SCAN", "program": "our DFT code", "energy_above_hull_meV_per_atom": 26, "magnetic_order": "none"}, "notes_on_the_results": {"notes": ["VASP then ran HSE06 on two of the defect's structures and on the perfect cell, with the atoms held. Those are the states that were stable in r²SCAN or might become so, and the hybrid hasn't tested any other charge. The valence-band top is the perfect cell's highest level, moved by r²SCAN's step from its k-point to the true top, and the gap of 2.8 eV is HSE06's by our DFT code.", "As the Fermi level rises through the gap, the defect's charge goes from 0 to −1. (0/−1) isn't settled: at a charge of 0, the study in r²SCAN, with self-interaction taken out, traps its hole, and the hybrid binds it less than that study does, and by under 0.6 eV if at all, on a structure from that study. It isn't known whether the defect can turn positive.", "Counting from the valence-band top, the study from r²SCAN's energies, in the same gap, has (0/−1) at 0.48 eV. That study's energy at a charge of 0 isn't plain r²SCAN's, whose self-interaction tends to spread a carrier. The trapped hole's energy is taken from its orbital, as calculated in the same structure without that carrier.", "At a charge of −1, it has 4 Se at 2.42 Å, where Be had 4 Se at 2.24 to 2.26 Å.", "With self-interaction taken out, the study in r²SCAN traps a hole 0.48 eV from the valence-band top, at a charge of 0. Methods can differ by half an eV or more on such a carrier, even on one structure.", "These further numbers aren't settled. A state at a charge of 0 isn't counted, since a carrier is bound less than in r²SCAN with its self-interaction taken out. If it is counted, then by HSE06's own states, at 0 and −1, (0/−1) lies 0.24 eV above the valence-band top. The energy of so spread a hole depends on the cell. At its one k-point, the perfect crystal's highest filled level lies 0.14 eV below the valence-band top, and the hole gains up to 0.09 eV by exchange with itself.", "No starting structure put a second hole into the first one's distortion, so a state with two may lie lower than any here, which would deepen its level or add one.", "HSE06 often makes so wide a gap too narrow, by a few tenths of an eV or, in the widest, by over 2 eV, so levels may lie further from one edge or both than is given, and one just inside the true gap may be missed."]}, "run_times": {"this_property": ["Our DFT code, r²SCAN single point (16 atoms, 36 k-points): 16 s on 4 vCPUs (AMD EPYC).", "Our DFT code, HSE06 single point (16 atoms, 36 k-points): 1.8 min on 16 vCPUs (AMD EPYC).", "Our DFT code, r²SCAN single point with band energies (16 atoms, 54 k-points, bands at 4 k-points): 22 s on 4 vCPUs (AMD EPYC).", "Our DFT code, r²SCAN DFPT Γ-point phonons, permittivity and Born charges with their ground state (16 atoms, 48 k-points, further k-points of its own for the field's response): 2.9 min on 16 vCPUs (AMD EPYC).", "pydefect, finite-size charge corrections, 12 runs: 2 to 3 s each on 4 vCPUs (AMD EPYC), summing to 25 s.", "Its runs, timed or not, include those on the perfect crystal, and the semilocal search for the defect's structures."]}}